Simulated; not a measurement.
{"material": "Mg(0001) on Ta-ended Ta₂N(10−11) (ε-Fe₂N structure)", "family": "metal films on conducting carbides and nitrides", "design": {"metal": "Mg(0001)", "substrate": "Ta2N(10-11):Ta"}, "interface": "Mg(0001) on Ta-ended Ta₂N(10−11) (ε-Fe₂N structure)", "metal_structure": "hcp", "model": "A clean film on a clean face, at 0 K. It is strained to a common cell with at least six of its atoms to a layer, and never to a smaller one or a multiple of that, even where the two lattices match, so it usually meets the face at many different sites. The work of adhesion is the work to part them, or twice the metal's surface energy if that is less. The contact angle follows from it by the Young–Dupré equation.", "method": "r²SCAN+rVV10 with PAW at 450 eV, in the DFT code. The learned potential PET-MAD searched for the face's reconstruction and the film's placing, and DFT relaxed the lowest that it found, with the ceramic's lower half held and the film's outer layers rigid. There is no dipole correction. Each material's crystal and surface energy, and an insulator's band edges, were calculated once beforehand, and aren't among this design's timed runs.", "check_against_measurements": {"summary": "The work of adhesion was compared with published wetting, mostly read at second hand (Samsonov 1980, Xiao 1996, Nicholas 1998, Frage 2002, and others). Nearly all is of liquid drops, whose works were divided by 0.78, the median ratio of the liquids' measured tensions to the calculated surface energies. Only six pairs on these crystals were scored, too few for a verdict. Changes between Ag, Cu, Co and Ni on TiN were 0.89 J/m² off, against 1.68 for predicting none. The one change of substrate was 2.7 J/m² off, against a single doubtful angle for Co on ZrN, so the least change is supported only for a change of metal. On TiN and TiC, Ag, Cu, Co and Sn came out 0.5 to 1.2 J/m² too high. Pairs that reacted in the laboratory or were disputed were left out, though some are allowed here, such as Co on TiC. The angle was not scored, and the height is unchecked. Those six are all on the rock salt structure. Two that were found later, Cu on Mo₂C and Ag on Ti₂SnC, were missed by 0.1 and 0.2 J/m². The second was calculated to wet fully, so its value is just twice silver's surface energy. The other structures are unchecked, as are films of Sb, Bi and compounds.", "properties": {"work of adhesion": {"bar": "missed, with an error in a change of 1.30 J/m² where at most 0.45 was allowed, on 4 independent changes where 8 were needed", "least_change_taken_as_resolved": "1.5 J/m²"}}}, "warnings": ["This face's ending names its highest atoms, or an ionic crystal's highest cation, which needn't make up its whole outer plane."], "caution": "Some of these results are doubtful; see the notes after them.", "work_of_adhesion_J_per_m2": 1.33, "work_to_part_J_per_m2": 2.92, "work_to_part_before_sides_relax_J_per_m2": 3.61, "work_to_part_by_PET_MAD_J_per_m2": 2.58, "given_back_as_sides_relax_J_per_m2": {"film": 0.6, "ceramic": 0.1}, "contact_angle_degrees": 0, "metal_surface_energy_J_per_m2": 0.66, "ceramic_surface_energy_mean_of_both_faces_J_per_m2": 3.28, "first_layer_above_highest_ceramic_atom_angstrom": 1.56, "first_layer_to_nearest_ceramic_atom": {"Mg–Ta": {"least_angstrom": 2.86, "mean_angstrom": 2.95, "film_atoms": 8, "film_atoms_near_the_least": 8, "near_means_within_angstrom": 0.35}, "Mg–N": {"least_angstrom": 2.31, "mean_angstrom": 3.58, "film_atoms": 8, "film_atoms_near_the_least": 1, "near_means_within_angstrom": 0.35}}, "in_the_top_angstrom_of_a_cell_of_the_bare_face": "3 Ta", "area_angstrom2": 70.9, "film_principal_strains": [0.0548, -0.0427], "angle_as_laid_between_film_shortest_in_plane_bond_and_face_shortest_repeat_degrees": 32.5, "k_mesh": [5, 2, 1], "crystals": ["Ta₂N is indexed in P-31m, with a = 5.279 Å, c = 4.921 Å, as DFT relaxed it. It started from the Materials Project's entry mp-1079438, which PET-MAD relaxed first."], "structure_relaxed_by_PET_MAD": {"cell_angstrom": [[1.931, -4.913, 0.0], [12.503, 4.913, 0.0], [0.0, 0.0, 29.775]], "elements": ["Ta", "Ta", "Ta", "Ta", "Ta", "Ta", "N", "N", "Ta", "Ta", "N", "N", "Ta", "Ta", "N", "N", "Ta", "Ta", "Ta", "Ta", "Ta", "Ta", "Ta", "Ta", "N", "N", "Ta", "Ta", "N", "N", "Ta", "Ta", "N", "N", "Ta", "Ta", "Ta", "Ta", "Ta", "Ta", "Ta", "Ta", "N", "N", "Ta", "Ta", "N", "N", "Ta", "Ta", "N", "N", "Ta", "Ta", "Mg", "Mg", "Mg", "Mg", "Mg", "Mg", "Mg", "Mg", "Mg", "Mg", "Mg", "Mg", "Mg", "Mg", "Mg", "Mg", "Mg", "Mg", "Mg", "Mg", "Mg", "Mg", "Mg", "Mg", "Mg", "Mg", "Mg", "Mg", "Mg", "Mg", "Mg", "Mg"], "positions_angstrom": [[12.497, 2.96, 14.735], [6.917, -1.598, 14.609], [9.761, 2.79, 14.068], [4.276, -2.144, 14.164], [7.344, 1.076, 13.779], [1.996, -4.048, 13.662], [9.402, 0.89, 13.347], [2.17, 0.835, 13.343], [11.489, 0.757, 13.058], [4.305, 0.717, 13.12], [13.015, 2.232, 12.828], [5.771, 2.277, 12.893], [9.158, -1.057, 12.654], [1.943, -1.116, 12.574], [11.304, -1.199, 12.222], [4.074, -1.218, 12.237], [11.558, 3.574, 11.94], [6.226, -1.361, 11.927], [9.148, 1.75, 11.363], [3.902, -3.176, 11.378], [13.475, 1.509, 10.884], [6.266, 1.524, 10.93], [11.116, -0.351, 10.265], [3.9, -0.348, 10.261], [11.331, 4.453, 9.996], [6.046, -0.46, 9.996], [8.183, -0.565, 9.728], [0.966, -0.565, 9.728], [9.654, 0.958, 9.438], [2.437, 0.958, 9.438], [11.115, 2.492, 9.107], [5.829, -2.422, 9.107], [13.24, 2.412, 8.883], [7.955, -2.501, 8.883], [8.162, 2.275, 8.646], [2.876, -2.638, 8.646], [13.099, 0.456, 8.083], [5.882, 0.456, 8.083], [9.98, 0.173, 7.452], [2.764, 0.173, 7.452], [13.033, 3.26, 6.89], [7.748, -1.654, 6.89], [9.882, -1.759, 6.614], [2.665, -1.759, 6.614], [10.087, 3.144, 6.505], [4.801, -1.769, 6.505], [13.572, -0.297, 6.042], [6.356, -0.297, 6.042], [7.845, 1.229, 5.957], [2.559, -3.684, 5.957], [9.898, 1.328, 5.5], [4.612, -3.585, 5.5], [11.942, 1.009, 5.64], [4.726, 1.009, 5.64], [4.231, -4.994, 15.444], [4.114, -7.834, 16.475], [7.039, -4.308, 15.95], [6.982, -7.061, 16.971], [9.659, -1.532, 15.975], [9.712, -4.472, 16.736], [12.55, 0.036, 15.946], [12.436, -2.972, 16.765], [5.701, -4.223, 19.017], [5.073, -7.285, 19.276], [8.813, -2.71, 19.025], [8.299, -5.794, 19.242], [11.956, -1.514, 19.224], [11.415, -4.597, 19.165], [2.532, -5.524, 18.164], [14.568, -3.49, 19.018], [3.926, -4.045, 21.713], [3.328, -7.115, 21.713], [7.051, -2.816, 21.713], [6.454, -5.887, 21.713], [10.177, -1.588, 21.713], [9.58, -4.659, 21.713], [13.303, -0.36, 21.713], [12.705, -3.431, 21.713], [5.81, -4.249, 24.275], [5.213, -7.32, 24.275], [8.936, -3.021, 24.275], [8.338, -6.092, 24.275], [12.062, -1.793, 24.275], [11.464, -4.864, 24.275], [2.685, -5.478, 24.275], [14.59, -3.635, 24.275]]}, "structure_relaxed_by_DFT": {"cell_angstrom": [[1.931, -4.913, 0.0], [12.503, 4.913, 0.0], [0.0, 0.0, 29.775]], "elements": ["Ta", "Ta", "Ta", "Ta", "Ta", "Ta", "N", "N", "Ta", "Ta", "N", "N", "Ta", "Ta", "N", "N", "Ta", "Ta", "Ta", "Ta", "Ta", "Ta", "Ta", "Ta", "N", "N", "Ta", "Ta", "N", "N", "Ta", "Ta", "N", "N", "Ta", "Ta", "Ta", "Ta", "Ta", "Ta", "Ta", "Ta", "N", "N", "Ta", "Ta", "N", "N", "Ta", "Ta", "N", "N", "Ta", "Ta", "Mg", "Mg", "Mg", "Mg", "Mg", "Mg", "Mg", "Mg", "Mg", "Mg", "Mg", "Mg", "Mg", "Mg", "Mg", "Mg", "Mg", "Mg", "Mg", "Mg", "Mg", "Mg", "Mg", "Mg", "Mg", "Mg", "Mg", "Mg", "Mg", "Mg", "Mg", "Mg"], "positions_angstrom": [[12.484, 3.003, 14.676], [6.936, -1.622, 14.586], [9.774, 2.798, 14.049], [4.282, -2.134, 14.134], [7.334, 1.056, 13.735], [1.997, -4.016, 13.635], [9.383, 0.881, 13.325], [2.158, 0.845, 13.325], [11.489, 0.746, 13.04], [4.295, 0.747, 13.079], [13.003, 2.234, 12.813], [5.764, 2.273, 12.861], [9.152, -1.071, 12.584], [1.935, -1.097, 12.509], [11.284, -1.215, 12.196], [4.069, -1.209, 12.22], [11.54, 3.574, 11.916], [6.226, -1.329, 11.932], [9.173, 1.745, 11.35], [3.906, -3.172, 11.367], [13.481, 1.51, 10.875], [6.266, 1.525, 10.906], [11.115, -0.354, 10.241], [3.9, -0.352, 10.239], [11.331, 4.453, 9.996], [6.046, -0.46, 9.996], [8.183, -0.565, 9.728], [0.966, -0.565, 9.728], [9.654, 0.958, 9.438], [2.437, 0.958, 9.438], [11.115, 2.492, 9.107], [5.829, -2.422, 9.107], [13.24, 2.412, 8.883], [7.955, -2.501, 8.883], [8.162, 2.275, 8.646], [2.876, -2.638, 8.646], [13.099, 0.456, 8.083], [5.882, 0.456, 8.083], [9.98, 0.173, 7.452], [2.764, 0.173, 7.452], [13.033, 3.26, 6.89], [7.748, -1.654, 6.89], [9.882, -1.759, 6.614], [2.665, -1.759, 6.614], [10.087, 3.144, 6.505], [4.801, -1.769, 6.505], [13.572, -0.297, 6.042], [6.356, -0.297, 6.042], [7.845, 1.229, 5.957], [2.559, -3.684, 5.957], [9.898, 1.328, 5.5], [4.612, -3.585, 5.5], [11.942, 1.009, 5.64], [4.726, 1.009, 5.64], [4.225, -5.001, 15.433], [4.09, -7.832, 16.435], [7.035, -4.368, 15.898], [6.973, -7.104, 16.921], [9.643, -1.49, 15.926], [9.716, -4.407, 16.657], [12.528, 0.061, 15.908], [12.428, -2.923, 16.737], [5.714, -4.209, 19.004], [5.074, -7.255, 19.233], [8.826, -2.738, 19.009], [8.318, -5.815, 19.153], [11.924, -1.516, 19.203], [11.418, -4.611, 19.107], [2.525, -5.456, 18.3], [14.538, -3.47, 18.987], [3.916, -4.034, 21.628], [3.318, -7.105, 21.628], [7.041, -2.806, 21.628], [6.444, -5.877, 21.628], [10.167, -1.578, 21.628], [9.57, -4.649, 21.628], [13.293, -0.35, 21.628], [12.695, -3.42, 21.628], [5.8, -4.239, 24.191], [5.203, -7.31, 24.191], [8.926, -3.011, 24.191], [8.328, -6.082, 24.191], [12.052, -1.782, 24.191], [11.454, -4.853, 24.191], [2.675, -5.467, 24.191], [14.58, -3.625, 24.191]]}, "work_of_adhesion_is_capped": "The calculated work to part is larger than the metal's own work of cohesion, so the work of adhesion is the latter. The work to part is the interface's, and a margin of under about 0.1 J/m² doesn't settle which would break first.", "notes_on_the_results": {"warnings": ["The first layer's atoms have moved sideways against one another by 0.9 Å in rms, so that layer has turned or rearranged under the rest of the film, and the results are for that structure. In PET-MAD this placing takes 2.58 J/m² to part, against a median of 2.68 for all 16."]}, "run_times": ["search of a film's placings with PET-MAD (86 atoms): 136 s on 16 vCPUs (AMD EPYC).", "r²SCAN+rVV10 relaxation of a slab, 5 runs (32 to 86 atoms): 50 to 239 s each on 16 vCPUs (AMD EPYC, Intel Xeon)."]}